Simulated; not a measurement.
{"formula": "Cs2SiAs2", "space_group": "Ibam", "property": "lattice thermal conductivity", "of": {"temperature_K": 600}, "method": {"name": "the phonons' Boltzmann equation by relaxation times, with three-phonon and isotope scattering, and wave-like tunnelling between branches, on forces from r²SCAN+rVV10", "program": "The DFT code and phono3py 4.13, with our own scripts for the force constants", "known_error": "In our tests near 300 K, some in PBEsol, crystals that were too anharmonic for this method or had imaginary modes came out at 0.3 to 4 times the measured value."}, "notes": ["Wavevectors q are in the reciprocal axes of the conventional cell. After ≡ comes the shortest equivalent one.", "The remaining notes are on the crystal's structure and ground state.", "The gap in r²SCAN+rVV10 is typically 20 to 30% too narrow, by our tests."], "caution": "Some of these results are doubtful; see the notes after them.", "values": {"conductivity_W_per_m_K": null}, "structure": {"cell": {"a": 7.54, "b": 14.451, "c": 6.415}, "sites": [["Cs", "8j", 0.163, 0.3531, 0], ["Si", "4a", 0, 0, 0.25], ["As", "8j", 0.1564, 0.0911, 0]], "relaxed_in": "r²SCAN+rVV10", "starting_structure": "a measured one from the Crystallography Open Database"}, "ground_state": {"method": "r²SCAN+rVV10", "program": "dft", "energy_above_hull_meV_per_atom": 0, "magnetic_order": "none"}, "notes_on_the_results": {"notes": ["The conductivity isn't settled, since the fitted force constants give imaginary phonons, among them one of 6i cm⁻¹ at the zone-boundary point q = (0, 0, 1) ≡ (0, 1, 0) (in the Brillouin zone of Ibam), moving the atoms mostly along c, with 56% of its kinetic energy on Cs and 37% on As, which may be the fit's error or a real instability.", "With the imaginary modes simply left out, phono3py gives 0.66 W/(m K) at 600 K, as a mean over directions, with principal values from 0.29 to 1.3. That is by relaxation times and tunnelling, and without four-phonon scattering. It may be far off, and counts as no value. In our test in DFT, five real crystals with modes of up to 110i cm⁻¹ came out at 0.3 to 1.9 times their measured conductivities.", "Its harmonic spectrum, by frozen waves, leaves it unsettled whether any mode is imaginary. The lowest came out at 5i cm⁻¹ at the zone-boundary point q = (0, 0, 1) ≡ (0, 1, 0)."]}, "run_times": {"this_property": ["Drawing of randomly displaced supercells: 1 s on 4 vCPUs (AMD EPYC).", "r²SCAN+rVV10 single point, 132 runs: from 7 s (40 atoms, 4 k-points) to 20 s (50 atoms, 6 k-points) on 16 vCPUs (AMD EPYC), summing to 26 min.", "r²SCAN DFPT permittivity and Born charges with their ground state (10 atoms, 48 k-points, further k-points of its own for the field's response): 22 s on 16 vCPUs (AMD EPYC).", "phono3py, harmonic phonons, after a fit of force constants to given forces (10 atoms, 990 q-points): 24 s on 16 vCPUs (AMD EPYC).", "phono3py, phonon Boltzmann transport by relaxation times with three-phonon scattering, after a fit of force constants to given forces (10 atoms, 990 q-points): 2.0 min on 16 vCPUs (AMD EPYC).", "Together these used 7.6 vCPU-hours."]}}